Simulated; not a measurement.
{"conductor": "HfN (rock salt)", "boundary": "Σ3 (111)[1-10] symmetric tilt boundary", "disorientation_deg": 60.0, "series": ["The resistance of grain boundaries in HfN (rock salt): symmetric tilt about [1-10]", "The resistance of grain boundaries in HfN (rock salt): symmetric tilt about [11-2]", "The resistance of grain boundaries in HfN (rock salt): twist on (111)", "The resistance of grain boundaries in HfN (rock salt): the misorientation of the (111) twin, on other planes through [1-10]", "The resistance of the Σ3 (111)[1-10] symmetric tilt boundary in cubic conductors"], "method": "Landauer transmission at zero bias between two semi-infinite perfect crystals, from plane-wave PAW DFT in our DFT code, in r²SCAN, PBEsol, LAK (the meta-GGA of Lebeda, Aschebrock and Kümmel) and PBEsol+SOC (with spin–orbit coupling), all on one structure. The junction's potential comes from a slab of 37 atoms, with about 15 Å or more of each crystal, k-points that span 57 Å or more, Fermi–Dirac occupations at 300 K and no search for lower electronic states. Each crystal's potential comes from a bulk run of its own. The plane waves fade out smoothly around 510 eV in r²SCAN, 480 eV in PBEsol, 570 eV in LAK and 480 eV in PBEsol+SOC. The conductance per area, G, is averaged over the electrons' energies at 300 K, with the atoms at rest, and is summed over 517 inequivalent k-points in r²SCAN, which the program refined. With G₁ and G₂ the perfect crystals' ballistic conductances, the specific resistance is 1/G − (1/G₁ + 1/G₂)/2, a formula that takes the arriving electrons' directions to be randomised. 1 fΩ m² is 10⁻¹⁵ Ω m². In r²SCAN, PBEsol, LAK and PBEsol+SOC we left out the program's second self-consistent run, at 300 K and on refined k-points.", "structure_found_by": "The clean boundary is flat, ordered and at 0 K. 971 trials on interatomic potentials, ranked by the learned potential PET-MAD, proposed its forms, at the crystal's own composition. r²SCAN relaxed the best in a periodic bicrystal, whose boundaries are about 13 Å apart, and this is the lowest that ended soundly, or the simplest that ties with it. It was then set between two perfect crystals at r²SCAN's lattice, which were held at the offset of that bicrystal's grains, and r²SCAN relaxed the 20 Å between them again, in a slab with about 7 Å or more of each.", "tests": "On 15 ordered grain boundaries in 11 conductors, 25 Å of each crystal in the slab changed the resistance by at most 0.5%. Relaxing a region about 10 Å thicker around each of those boundaries changed its resistance by at most 2%. As a second code, SIESTA with TBtrans repeated 200 of our smaller ordered boundaries in PBEsol, on the same structures and by the same formula. Of those, 95 had a guest, and 183 were drawn at random. It gave no result on 2 more. Our DFT code's whole resistance differed from SIESTA's by a median 1.3%, and by at most 20%.", "lab_check": "We found no usable measurement of the resistance of a boundary or fault in such a compound. On elemental metals' clean boundaries this method missed its lab check, as in earlier studies, since real polycrystals resisted up to several times as much.", "doubts": ["Some of these results are doubtful; see the notes after them."], "results": {"r²SCAN": {"specific_resistance_fOhm_m2": 0.748, "conductance_per_fOhm_m2": 0.6286, "perfect_crystal's_ballistic_conductance_per_fOhm_m2": 1.19, "percent_of_channels_reflected": 47.0, "program's_estimate_of_the_k_sum's_error_in_the_conductance_percent": 0.5}, "PBEsol": {"specific_resistance_fOhm_m2": 0.634, "conductance_per_fOhm_m2": 0.6802, "perfect_crystal's_ballistic_conductance_per_fOhm_m2": 1.2, "percent_of_channels_reflected": 43.1, "program's_estimate_of_the_k_sum's_error_in_the_conductance_percent": 0.4}, "LAK": {"specific_resistance_fOhm_m2": 0.819, "conductance_per_fOhm_m2": 0.5999, "perfect_crystal's_ballistic_conductance_per_fOhm_m2": 1.18, "percent_of_channels_reflected": 49.1, "program's_estimate_of_the_k_sum's_error_in_the_conductance_percent": 0.4}, "PBEsol+SOC": {"specific_resistance_fOhm_m2": 0.652, "conductance_per_fOhm_m2": 0.6634, "perfect_crystal's_ballistic_conductance_per_fOhm_m2": 1.17, "percent_of_channels_reflected": 43.2, "program's_estimate_of_the_k_sum's_error_in_the_conductance_percent": 0.4}}, "range_across_methods_as_percent_of_their_mean": 25.9, "resistivity_that_one_such_boundary_across_a_line_every_10_nm_would_add_uOhm_cm": {"r²SCAN": 7.48, "PBEsol": 6.34, "LAK": 8.19, "PBEsol+SOC": 6.52}, "copper_calculated_likewise": {"boundary": "Σ5 (210)[001] symmetric tilt boundary", "specific_resistance_fOhm_m2": {"r²SCAN": 0.142, "PBEsol": 0.14, "LAK": 0.146}, "this_boundary's_over_that": {"r²SCAN": 5.3, "PBEsol": 4.5, "LAK": 5.6}}, "the_boundary": {"about": "In r²SCAN, for the clean boundary in the periodic bicrystal. A bond joins unlike atoms within 2.83 Å. An atom is disturbed if its neighbours lie, as a root mean square, over a tenth of the shortest bond from their places in either grain. So small an energy is sensitive to the k-points. ", "lattice_constants_A": [4.525, 4.525, 4.525], "energy_J_m2": -0.118, "excess_volume_A3_per_A2": 0.1, "repeat's_area_A2": 8.9, "the_boundary's_plane_is": "a mirror", "disturbed_atoms_per_nm2": 33.8, "net_bonds_missing_per_nm2": 0.0, "shortest_distances_A": {"bicrystal": {"Hf–Hf": 3.18, "Hf–N": 2.24, "N–N": 2.79}, "bulk": {"Hf–Hf": 3.2, "Hf–N": 2.26, "N–N": 3.2}}}, "its_electrons": {"method": "r²SCAN", "percent_reflected_at_0.15_eV_below_the_Fermi_level_at_it_and_0.15_eV_above": [46, 47, 48]}, "structure": {"repeat_in_the_plane_A": [[3.1999, 0.0, 0.0], [1.5999, 2.7712, 0.0]], "lower_crystal": {"fills_the_heights_below_A": 3.314, "vectors_A": [[1.5999, -2.7712, 0.0], [3.1999, 0.0, 0.0], [1.5999, -0.9237, 2.6127]], "atoms_A": [["Hf", 0.0, 0.0, 2.661], ["N", 0.0, 0.0, 6.58]]}, "atoms_between_A": [["N", 1.6, 0.924, 3.953], ["Hf", 3.2, 1.847, 5.255], ["N", 0.0, 0.0, 6.568], ["Hf", 1.6, 0.924, 7.876], ["N", 3.2, 1.847, 9.211], ["Hf", 0.0, 0.0, 10.5], ["N", 1.6, 0.924, 11.764], ["Hf", 3.2, 1.847, 13.161], ["N", 1.6, 0.924, 14.558], ["Hf", 0.0, 0.0, 15.821], ["N", 3.2, 1.847, 17.111], ["Hf", 1.6, 0.924, 18.445], ["N", 0.0, 0.0, 19.754], ["Hf", 3.2, 1.847, 21.067], ["N", 1.6, 0.924, 22.368]], "upper_crystal": {"fills_the_heights_above_A": 23.007, "vectors_A": [[-1.5999, 2.7712, 0.0], [-3.1999, 0.0, 0.0], [-1.5999, 0.9237, 2.6127]], "atoms_A": [["Hf", 0.0, 0.0, 15.822], ["N", 0.0, 0.0, 19.741]]}}, "notes_on_the_results": {"doubts": ["In the transmission's longer slab r²SCAN leaves a force of 0.24 eV/Å on a relaxed atom."]}, "run_times": ["r²SCAN relaxation between two leads, in our DFT code (25 atoms): 34 s on 16 vCPUs (AMD EPYC 9755).", "r²SCAN transmission in our DFT code (37 atoms): 217 s on 16 vCPUs (Intel Xeon 6975P-C).", "PBEsol transmission in our DFT code (37 atoms): 229 s on 16 vCPUs (AMD EPYC 9755).", "LAK transmission in our DFT code (37 atoms): 209 s on 16 vCPUs (Intel Xeon 6975P-C).", "PBEsol+SOC transmission in our DFT code (37 atoms): 290 s on 32 vCPUs (AMD EPYC)."]}